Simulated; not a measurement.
{"formula": "CrN", "space_group": "Pmmn", "property": "the elastic constants, and the bulk, shear and Young's moduli", "method": {"name": "small strains, starting from the crystal as relaxed in revPBE", "program": "our DFT code", "run_in": "revPBE", "as_run": ["Our DFT code strained the relaxed crystal, in revPBE."], "by_quantity": ["elastic constant C₁₁, elastic constant C₁₂, elastic constant C₁₃, elastic constant C₃₃, elastic constant C₄₄, elastic constant C₆₆: revPBE; in the listed cell's axes, as a mean over any domains of the calculated Pmmn structure"], "in_general": "The cell is strained slightly along each independent direction, its atoms are relaxed, and the elastic constants are read from the stresses, in the ground state's own method and magnetic order. The moduli are Hill's means for a dense polycrystal at 0 K. They say how a perfect crystal gives at first, and nothing of when it yields or breaks. Our DFT code, VASP or ABINIT gives the forces and stresses, and our own scripts fit the constants to them. Outside our DFT code they also relax the atoms, and they correct VASP's stress for its cutoff."}, "notes": ["Our DFT code strained the relaxed crystal, in revPBE."], "values": {"bulk_modulus_in_GPa": 236, "shear_modulus_in_GPa": 151, "Young's_modulus_in_GPa": 374}, "structure": {"origin_choice": 2, "cell": {"a": 3.011, "b": 4.123, "c": 2.879}, "sites": [["Cr", "2a", 0.25, 0.25, 0.2088], ["N", "2b", 0.25, 0.75, 0.2832]], "relaxed_in": "revPBE", "starting_structure": "a measured one from the Crystallography Open Database"}, "notes_on_the_results": {"notes": ["Elastic constants in GPa (atoms relaxed under strains of about 2%, x along a and y in the plane of a and b): C₁₁ = 502, C₁₂ = 101, C₁₃ = 176, C₂₂ = 476, C₂₃ = 94.4, C₃₃ = 417, C₄₄ = 105, C₅₅ = 207, C₆₆ = 128.", "A polycrystal, by Hill's mean: bulk modulus 236 GPa, shear modulus 151 GPa, Young's modulus 374 GPa, Poisson's ratio 0.24."]}, "run_times": {"this_calculation": ["Our DFT code, revPBE relaxation in a fixed cell for the elastic constants, 7 runs (8 atoms, 4,488 k-points, spin-polarised): from 2.6 min (5 steps) to 9.1 min (6 steps) on 16 vCPUs (Intel Xeon), summing to 46 min."]}}